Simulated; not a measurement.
{"formula": "Bi2Ga2Al2O9", "space_group": "Pbam", "property": "band gap under pressure", "method": {"name": "r²SCAN, from cells of slightly less and more volume with the shape and atoms relaxed, at 0 K", "program": "dft", "known_error": "In our tests of r²SCAN on nine mostly stiff crystals without moments, the gap's dE/d ln V was on average 1.0 eV from the measured one and its dE/dP 7 meV per GPa, though a soft crystal's error per GPa can be many times that."}, "notes": ["The slopes leave out spin–orbit coupling, which can change them.", "The remaining notes are on the crystal's structure and ground state.", "With spin–orbit coupling a gap in r²SCAN is usually too narrow, so it needn't be nearer the real one than the gap without."], "structure": {"cell": {"a": 7.843, "b": 8.255, "c": 5.833}, "sites": [["Bi", "4g", 0.1766, 0.3276, 0], ["Ga", "4e", 0, 0, 0.2614], ["Al", "4h", 0.1455, 0.6591, 0.5], ["O", "2d", 0, 0.5, 0.5], ["O", "4g", 0.1489, 0.0646, 0], ["O", "4h", 0.142, 0.0887, 0.5], ["O", "8i", 0.1272, 0.7863, 0.251]], "relaxed_in": "r²SCAN", "starting_structure": "a calculated one from the Alexandria database"}, "values": {"gap_slope_with_pressure_meV_per_GPa": -22.0, "gap_slope_with_log_volume_eV": 2.4, "least_direct_gap_slope_with_log_volume_eV": 3.26, "hydrostatic_bulk_modulus_GPa": 109}, "ground_state": {"method": "r²SCAN", "program": "dft", "energy_above_hull_meV_per_atom": 13, "band_gap_eV": 3.54, "band_gap_with_spin_orbit_eV": 3.34, "magnetic_order": "none"}, "notes_on_the_results": {"notes": ["With 2% less and more volume (steps of 0.02 in ln V), and the shape and atoms relaxed, the pressure changes by +2.27 and −2.09 GPa, which is a bulk modulus of 109 GPa. Each 1% of volume changes a by 0.42%, b by 0.32% and c by 0.26%.", "The r²SCAN gap changes by −50 meV when squeezed and by +46 meV when stretched, so dE/d ln V is 2.40 eV and dE/dP is −22.0 meV per GPa.", "The least direct gap changes by −68 meV when squeezed and by +62 meV when stretched, so its dE/d ln V is 3.26 eV and its dE/dP is −30.0 meV per GPa.", "The remaining notes are on the crystal's structure and ground state.", "The crystal lies 13 meV per atom above another structure of this formula, one from the Materials Project in space group Pbam too but with its atoms arranged differently.", "Without spin–orbit coupling, a wide gap in r²SCAN of an oxide of Bi is typically within about 10% of the measured edge of absorption."]}, "run_times": {"this_property": ["r²SCAN relaxation in a fixed cell, 6 runs (30 atoms, 120 k-points): from 18 s (5 steps) to 60 s (4 steps) on 16 vCPUs, summing to 3.7 min.", "r²SCAN single point with band energies, 3 runs (30 atoms, 24 k-points, bands at 33 k-points): 6 to 11 s each on 16 vCPUs, summing to 28 s.", "Together these used 66 vCPU-minutes."]}}